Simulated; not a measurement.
{"formula": "Cu6FeO8", "space_group": "Fm-3m", "property": "magnetic ground state among collinear orders", "method": {"name": "r²SCAN+U (U = 3 eV on Cu and 2.5 eV on Fe)", "program": "dft", "known_error": "On oxides and halides with a U in our tests, it told rightly whether a magnet has a net moment or is an antiferromagnet in 158 of 184, missed measured ordered moments by 0.3 μB on average, and gave an order to 10 of 11 that really have none. Its competing phases and elements may have used any of our builds. Put on one zero, their energies agreed within 0.13 meV per atom in nine of ten, but about one magnetic run in fifty ended in another state."}, "notes": ["The moments are spins alone, and a site's is that within a sphere whose radius is about 0.4 of its atom's shortest bond."], "caution": "Some of these results are doubtful; see the notes after them.", "structure": {"cell": {"a": 9.059}, "sites": [["Cu", "24d", 0, 0.25, 0.25], ["Fe", "4a", 0, 0, 0], ["O", "32f", 0.1388, 0.1388, 0.1388]], "relaxed_in": "r²SCAN+U (U = 3 eV on Cu and 2.5 eV on Fe)", "starting_structure": "a calculated one, made by putting other elements into a structure from the Materials Project or the Crystallography Open Database and relaxing it with the learned potential PET-OMat"}, "values": {"magnetic_order": "ferrimagnetic", "kind_of_order_is_decided_in_this_method": false, "net_moment_μB_per_formula_unit": 4.0, "magnetisation_T": 0.25, "site_moments_μB": {"Cu": {"from": -0.61, "to": 0.59}, "Fe": 4.08, "O": [0.15, 0.07, -0.1]}, "list_of_orders": [{"order": "spins opposed in 2/3 of the Cu–Cu pairs at 3.21 Å and 2/3 of the Cu–Fe pairs at 3.21 Å", "energy_meV_per_magnetic_atom": -32}, {"order": "spins opposed in 1/3 of the Cu–Cu pairs at 3.21 Å and 5/6 of the Cu–Fe pairs at 3.21 Å", "energy_meV_per_magnetic_atom": -31}, {"order": "the ground state's order (spins opposed in half of the Cu–Cu pairs at 3.21 Å and 2/3 of the Cu–Fe pairs at 3.21 Å)", "energy_meV_per_magnetic_atom": -27}, {"order": "Cu opposed to Fe (spins opposed in none of the Cu–Cu pairs at 3.21 Å and all of the Cu–Fe pairs at 3.21 Å)", "energy_meV_per_magnetic_atom": -21}, {"order": "parallel spins", "energy_meV_per_magnetic_atom": 0}]}, "ground_state": {"method": "r²SCAN+U", "program": "dft", "energy_above_hull_meV_per_atom": 80}, "notes_on_the_results": {"notes": ["By their coarse meshes of k-points, the list's energies can be several meV off.", "The magnetic order is undecided, since the lowest states are too close to rank with confidence. One of them has a net moment of 2.0 μB per formula unit, and the values are for another. Spins are opposed in half of the Cu–Cu pairs at 3.20 Å and in 2/3 of the Cu–Fe pairs at 3.20 Å.", "This is the lowest state found from 22 collinear starts. The list's distances and energies, per Cu or Fe atom, are from rougher runs with fewer k-points, on the structure relaxed from parallel spins. With the two compared states relaxed and with the full k-points, this state lies 37 meV per Cu or Fe atom below parallel spins. The order that is lowest in the list ends 3.0 meV per Cu or Fe atom above this one. The list leaves out further states, from −24 up.", "In its magnetic order, a distortion strains the crystal by up to 1.2% and shifts atoms by up to 0.07 Å, which is averaged out in the structure that is given. Before that averaging, half of Cu has 4 O at 1.92 Å, 1/3 has 4 O (2 at 1.90 and 2 at 1.91 Å) and 1/6 has 4 O at 1.85 Å; Fe has 8 O (2 at 2.13, 2 at 2.15 and 4 at 2.22 Å).", "The electrons with a U may settle in several states, and this is the lowest that a search found in this cell.", "It is a half-metal, with its gap in the majority spin.", "The crystal comes out as a metal with its U, which suits insulators: a U favours moments, and an order of charges or orbitals that would open a gap can be missed."]}}